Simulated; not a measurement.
{"formula": "BiCuPtS3", "space_group": "P2_12_12_1", "property": "point defect", "of": {"defect": "Pt vacancy"}, "method": {"name": "r²SCAN supercell at one k-point, searched from several starting structures in PBEsol, corrected for its size, and set against HSE06's band edges", "program": "VASP 6.6.1, with our DFT code for the band edges and the permittivity, and pydefect 0.10.1 for the correction", "known_error": "This sort of defect wasn't checked systematically, but donors' levels deeper than 0.1 eV were 0.4 eV from measured ones on average, and anion vacancies' 0.6 eV; formation energies were 0.5 eV off for Schottky and Frenkel pairs, nearly all in halides, and a like calculation of neutral oxygen vacancies was 0.8 eV off."}, "notes": ["Charges from +2 to −2 were calculated, in a supercell of 96 atoms whose images lie 12.6 Å apart. There, at one mean-value k-point, away from Γ, VASP relaxed 28 defect structures with PBEsol, and then, with r²SCAN, the best at each charge that the defect held. A relaxation stops, often at its first step in the second functional, once it is predicted to gain under 4 meV more in the first or 8 meV in the second, and that gain is counted. One that runs out of steps may have up to 50 meV left. The size correction (after Kumagai and Oba) uses a static permittivity of 26 to 30 by axis.", "At a charge of 0 or above, the vacancy's holes can bond the anions around it in many ways. So further starting structures brought those anions together, or moved one towards the empty site. The most promising new structures, if any, were also relaxed in r²SCAN, and count where it finds them clearly lower. A still lower one isn't ruled out.", "Only the nearest neighbours are listed, so longer bonds may be left out.", "The remaining notes are on the crystal's structure and ground state.", "The ground state's band edges weren't searched for again with spin–orbit coupling, so its gap with that may be too wide. The ground state's two gaps alone don't show whether spin–orbit coupling has inverted the bands.", "r²SCAN puts Cu's and Ag's filled d levels too high, so such a compound's gap is typically 0.6 to 1.1 eV too narrow, and can close.", "With spin–orbit coupling a gap in r²SCAN is usually too narrow, unless the bands are inverted, so it needn't be nearer the real one than the gap without."], "caution": "Some of these results are doubtful; see the notes after them.", "values": {"host_band_gap_eV": 1.28, "stable_charges": null, "transition_levels": [{"charges": "-1/-2", "above_valence_band_eV": null, "below_conduction_band_eV": null}], "formation_energy_with_fermi_level_at_valence_band_top_eV": {"0": 1.49, "-1": null, "-2": 2.6}, "formation_energy_with_fermi_level_in_mid_gap_eV": 1.32, "growth_for_these_energies": {"favours_the_defect": "most", "chemical_potentials_from_elements_at_0_K_eV": {"Pt": -1.09}, "in_equilibrium_with": ["solid Bi₂S₃ from the Materials Project", "solid CuS from the Materials Project", "solid PtS₂ from the Materials Project"]}, "opposite_growth": {"chemical_potentials_from_elements_at_0_K_eV": {"Pt": -0.39}, "in_equilibrium_with": ["solid PtS from the Materials Project", "solid PtBi₂ from the Materials Project", "solid PtCu₃ from the Materials Project"], "adds_to_formation_energy_eV": 0.7}}, "structure": {"cell": {"a": 4.951, "b": 7.755, "c": 12.642}, "sites": [["Bi", "4a", 0.0901, 0.1191, 0.1307], ["Cu", "4a", 0.0226, 0.119, 0.4389], ["Pt", "4a", 0.0049, 0.6324, 0.7496], ["S", "4a", 0.2342, 0.6357, 0.9127], ["S", "4a", 0.2392, 0.1266, 0.9109], ["S", "4a", 0.2379, 0.3809, 0.704]], "relaxed_in": "r²SCAN", "starting_structure": "a calculated one from the Materials Project"}, "ground_state": {"method": "r²SCAN", "program": "our DFT code", "energy_above_hull_meV_per_atom": 0, "magnetic_order": "none"}, "notes_on_the_results": {"notes": ["Aligned by the mean electrostatic potential, HSE06's valence-band top lies 0.56 eV below r²SCAN's, and its conduction-band bottom 0.04 eV above r²SCAN's, whose gap is 0.67 eV with the supercell's settings. These values leave out spin–orbit coupling, which narrows the ground state's gap by 0.21 eV. Unless it is said below, a deep level stays put while those edges move, so its depth changes by that edge's shift.", "The level (−1/−2) isn't settled: at a charge of −1, the search for a trapped hole found only one that has at most a quarter of its orbital on any one atom, and whose depth this method can't give. Such a carrier can still be a small polaron that one atom shares with its neighbours. By r²SCAN or r²SCAN+rVV10, with the self-interaction taken out, most that we examined had over two thirds of their orbital on seven atoms. Whatever that state's energy, the charges 0 and −2 cross 0.56 eV above the valence-band top and 0.72 eV below the conduction-band bottom.", "At a charge of −2, its 4 nearest S (at first 2.35 Å away) move by under 0.05 Å on average. At a charge of 0, its 4 nearest S (at first 2.35 Å away) move by up to 0.1 Å outwards and 0.3 Å inwards, and two S have formed a bond of 2.18 Å.", "At a charge of +2 it or the atoms near it can rearrange, but the best such structure that was found misses being stable by 0.78 eV where it comes nearest: one S atom nearby moves 2.7 Å, into the empty site, and then has 2 S at 2.16 Å.", "These further numbers aren't settled. A state at a charge of −1 isn't counted, since a carrier might trap itself more deeply. If it is counted, then by r²SCAN's own states, at +2, +1, 0, −1 and −2, the metastable (−1/−2) lies 0.26 eV above the valence-band top. A carrier in a wide orbital is counted from its band edge there, and moves with it from r²SCAN to HSE06. The energy of a hole in a wide orbital depends on the cell. At its one k-point, the perfect crystal's highest filled level lies 0.07 eV below the valence-band top. At a charge of −1 the search for a trapped hole found one that is bound by 0.39 eV, but only 19% of it lies on its leading atom. The distortion that traps the hole costs 0.11 eV, so that its light would peak at 0.78 eV.", "Whether a charge more positive than −1 is stable isn't known, since that turns on an energy that this method can't give.", "These numbers aren't settled, and are only for information. The charges that came out stable are 0 and −2. With the Fermi level at the valence-band top, the formation energy came out at 2.27 eV at a charge of +2, 1.50 eV at +1 and 2.55 eV or less at −1. A bound isn't a run's energy, but that of the next charge with a weakly bound carrier added. Counted from the valence-band top, the runs put the level (0/−2) at 0.56 eV."]}, "run_times": {"this_property": ["Our DFT code, r²SCAN single point (24 atoms, 24 k-points): 28 s on 4 vCPUs (AMD EPYC).", "Our DFT code, HSE06 single point with band energies (24 atoms, 54 k-points, bands at 7 k-points): 7.6 min on 32 vCPUs (AMD EPYC).", "Our DFT code, r²SCAN single point with band energies (24 atoms, 48 k-points, bands at 4 k-points): 53 s on 4 vCPUs (AMD EPYC).", "Our DFT code, r²SCAN DFPT Γ-point phonons, permittivity and Born charges with their ground state (24 atoms, 96 k-points, 288-point k-mesh for the density and further k-points of its own for the field's response): 14 min on 16 vCPUs (AMD EPYC).", "pydefect, finite-size charge corrections, 28 runs: 2 to 6 s each on 4 vCPUs (AMD EPYC), summing to 84 s.", "Its runs, timed or not, include those on the perfect crystal, and any on an element, but not those behind its hull of competing phases."]}}